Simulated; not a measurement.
{"formula": "SrYGa", "space_group": "Pnma", "property": "band gap", "method": {"name": "HSE06, without phonons or spin–orbit coupling, but for the values that name the coupling", "program": "dft", "known_error": "In our tests on 27 semiconductors to which it gave under 1 eV, HSE06 missed the measured gap by 0.2 eV on average."}, "notes": ["HSE06's band edges were sought on its k-mesh, at points where the ground state's bands lie at or near their edges, and where its own levels pointed to a narrower gap. So a place that symmetry doesn't fix is usually taken from those bands, and is only rough.", "The change that spin–orbit coupling makes to the gap is from HSE06 made self-consistent with it.", "Coordinates of k are in the reciprocal axes of the conventional cell."], "values": {"band_gap_eV": 0.29, "gap_type": "indirect, but nearly direct", "valence_top_at": "Γ", "conduction_bottom_at": "near k = (0.12, 0, 0)", "least_direct_gap_eV": 0.3, "least_direct_gap_at": "near k = (0.08, 0, 0)", "band_gap_with_spin_orbit_eV": 0.29, "least_direct_gap_with_spin_orbit_eV": 0.3}, "structure": {"cell": {"a": 8.365, "b": 5.102, "c": 8.621}, "sites": [["Sr", "4c", 0.0231, 0.25, 0.1761], ["Y", "4c", 0.1483, 0.25, 0.5859], ["Ga", "4c", 0.294, 0.25, 0.9035]], "relaxed_in": "r²SCAN", "starting_structure": "a calculated one from the Alexandria database"}, "ground_state": {"method": "r²SCAN", "program": "dft", "energy_above_hull_meV_per_atom": 72, "band_gap_eV": 0.14, "magnetic_order": "none"}, "notes_on_the_results": {"notes": ["At their nearest, the two edges' k-points lie 0.09 Å⁻¹ apart."]}, "run_times": {"this_property": ["HSE06 single point with band energies, 6 runs (12 atoms): from 31 s (18 k-points, bands at 9 k-points) to 58 s (54 k-points, bands at 8 k-points) on 16 vCPUs (Intel Xeon), summing to 4.3 min.", "r²SCAN+SOC single point with band energies (12 atoms, 45 k-points, with a search for the band edges over many further k-points): 19 s on 16 vCPUs (Intel Xeon).", "HSE06+SOC single point with band energies, 3 runs (12 atoms, 18 k-points): from 82 s (bands at 1 k-point) to 2.6 min (bands at 8 k-points) on 32 vCPUs (Intel Xeon), summing to 6.3 min.", "Together these used 4.6 vCPU-hours."]}}